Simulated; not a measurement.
{"step": "MoHCp(CO)3* → MoH(cyclo[CCHCHCHCH])(CO)3* + H*", "covered_by": "(Cp)*, 3 in the cell, or 1.7 a nm²", "abbreviations": {"Cp": "cyclopentadienyl, C5H5"}, "face": "Mo(110)", "about": "Part of a network of reactions for the thermal atomic layer deposition of Mo on itself. The slab was cut from the crystal at rev-vdW-DF2's lattice (a = 3.149 Å), and is 6.7 Å thick, with its lowest 50% of atoms held. In rev-vdW-DF2's tests of this slab with Cl, CO and an adatom, a finer k-mesh than the energies' moved an energy of adsorption by up to 0.03 eV (1.5%), a wider cell (where the site was the same) by 0.02 eV (0.8%), and more held layers by 0.02 eV (0.9%), where the percentages are of those energies' mean size. ", "method": "Plane-wave PAW DFT in our DFT code. rev-vdW-DF2 made the structures and vibrations, from starts that learned potentials proposed, and r²SCAN+rVV10, optB88-vdW and RPBE are single points on those structures. optB88-vdW is close kin to rev-vdW-DF2, so their agreement shows little. RPBE has no dispersion, so it binds large fragments too weakly, to the slab and to each other. A star marks what is adsorbed. Energies are electronic, with no zero-point energy unless they say so. PET-MAD ran with D3 dispersion. The slab is Mo100, with its lowest 50 atoms held, in a cell of 1.75 nm² by 25 Å, with a dipole correction. Its k-mesh is 2×2 shifted for structures and 3×3 for energies, which are extrapolated from a Gaussian smearing of 0.2 eV. Each energy had a search for lower electronic states. rev-vdW-DF2's also tested for a magnet, and the other methods have spin only where it found one. In a bond or a structure the slab's atoms are marked (s) and the layer's (l), and z is from the slab's highest atom under the layer alone. Atoms count as bonded within 1.22 times the sum of their covalent radii plus 0.1 Å, and hollows of different stacking aren't told apart. Wavenumbers are with the slab held still, so by the reduced mass the stretch of a bond to one of its atoms is too low, by up to about half where that atom is much the lighter. The layer is held still too, so the stretch of a heavy atom's bond to one of its light atoms can be several times too low. The layer's copies are spectators, and whatever the equation names is added to them. Every structure has that same count, which stay whole on the slab but are arranged anew, and its energy is taken against the layer alone, as its own search arranged it, which needn't be the lowest way. What is added can squeeze the spectators into the rest of a small cell, which can cost more than on a wide face at this coverage. Only a metal atom that is added, bare or in a complex, may bond to spectators, and not if one of its ligands is their like. Any other bond to one counts as another species, and so as another step. Whether such a layer would form, or last at a process's temperature, isn't tested here. Each reactant and product is at its lowest found, in a cell of its own with the whole layer. But MoHCp(CO)3* was sought by landing the free molecule, so a lower form may lie behind a barrier. A path may pass through such a form, and the values still count from the given one.", "the_layer_alone_in_rev-vdW-DF2": {"copies_by_their_bonds": {"C to 1 Mo; C to 2 Mo (×4)": 3}}, "search": "The learned potential PET-MAD began 18 scans and 40 guesses with the bonds half made, tried tops in 64 further arrangements of the spectators, and refined the lowest. DFT tried 3 of its lowest paths, and a lower one may exist. Moves between sites, of the spectators too, are taken to be faster than the step.", "known_errors": ["Against 15 barriers of small molecules on Ru, Rh, Ir and NiAl, derived from measurements (three are those of functionals that match molecular beams, one of them RPBE), the mean absolute error was 0.41 eV (46% of the mean size) in rev-vdW-DF2, 0.50 (55%) in r²SCAN+rVV10, 0.35 (39%) in optB88-vdW and 0.16 (18%) in RPBE. On average rev-vdW-DF2 put the 7 from the gas 0.56 eV (77%) too low, the 5 splittings on the surface 0.29 eV (31%) too low and the 3 recombinations 0.28 eV (22%) too high. In rev-vdW-DF2, 29 differences between them of over 0.2 eV (0.87 on average) were 58% off, and 86% had the right sign. So rev-vdW-DF2 missed our pass mark (0.2 eV and 25%, with differences under 50% off and 85% right in sign). RPBE met it. Trends between faces are barely tested. No measured case had a halogen, a precursor or a large ligand, or was on Mo or a silicide.", "In all 26 whole reactions that were checked against tabulated enthalpies (of metal halides, carbonyls and RuO₄), all four methods put the way from the gaseous precursor to the film too far uphill, by a mean 1.6 to 1.9 eV a molecule (47% to 57% of the mean size). Their spread doesn't show this error, and how it's shared among the steps is unknown.", "That check is of clean faces. Among spectators only two values were checked, water's binding among O on Ru and CO's barrier to burning among O on Rh (with 0.44 of a layer, against the measured 0.5), and the mean absolute error was 0.18 eV (20% of the mean size) in rev-vdW-DF2, 0.33 (37%) in r²SCAN+rVV10, 0.18 (21%) in optB88-vdW and 0.27 (30%) in RPBE. These are too few for a pass.", "A lower arrangement may exist. A fragment that is no step's reactant has seldom had such a start.", "Of 161 random states and tops on covered faces, a search twice as long from another seed found one lower by over 0.1 eV for 29 (18%), by 1.12 eV at most, and only a higher one for 25. It found one for 1 of the 2 that had none.", "In 14 random cases with no spin in the narrower cells, VASP's r²SCAN+rVV10 gave the saddles' heights over their two ends within 0.008 eV of this program's on average (1.0% of their mean size), and 0.04 eV at worst."], "outcome": "The top is a saddle that was converged on DFT's forces, with a negative curvature along its mode. DFT relaxations from its two sides gave the structures before and after it. Those could stop at 0.05 eV/Å, so either may be a shelf and no true minimum.", "top_above_the_reactants_eV": {"covered": {"rev-vdW-DF2": 1.83, "r²SCAN+rVV10": 1.9, "optB88-vdW": 1.82, "RPBE": 2.03, "range": "0.21 eV, 11% of their mean size (0.08 eV without RPBE)"}}, "top_above_the_free_molecule_eV": {"covered": {"rev-vdW-DF2": -3.8, "r²SCAN+rVV10": -4.29, "optB88-vdW": -3.61, "RPBE": -0.74, "range": "3.55 eV, 114% of their mean size (0.68 eV without RPBE)", "signs": "agree"}, "clean": {"rev-vdW-DF2": -3.75, "r²SCAN+rVV10": -4.16, "optB88-vdW": -3.42, "RPBE": -0.86}}, "rise_of_the_top_from_the_clean_face_eV": {"rev-vdW-DF2": -0.05, "r²SCAN+rVV10": -0.14, "optB88-vdW": -0.19, "RPBE": 0.12, "range": "0.31 eV, 248% of their mean size (0.14 eV without RPBE)", "signs": "differ, but only by RPBE's"}, "entrance": "PET-MAD pressed the molecule through the layer onto the slab and lifted it off in several ways, and DFT relaxed only the highest point of the lowest one or two, with the height of its centre held and springs that keep its bonds from stretching far, which can raise it. A point whose layer then moved by over 0.8 Å is passed over, so the easiest way in may be lower. It lay 4.8 Å from the slab, and at -0.34 eV against the free molecule in rev-vdW-DF2. So no clear barrier over the gas was seen, but the potential may hide one further in.", "rates": {"about": "By transition-state theory, at kT/h over the highest in free energy of the top and the two sides, with no tunnelling, diffusion or count of equivalent paths. Where two fragments meet, a constant is per site, and is to be multiplied by both coverages. The adsorbate's atoms vibrate harmonically on a rigid slab, with imaginary modes and those under 50 cm⁻¹ raised to that, which understates the entropy of what is loosely bound. They leave out the layer's own vibrations and the entropy of its arrangements. The products apart have no energy here, so no rise to them is counted.", "°C": [200, 300, 400], "forward": {"rev-vdW-DF2_zero_point_change_to_the_top_eV": -0.16, "rev-vdW-DF2_prefactor_over_the_top_at_300_°C_per_s": "1.8e+13", "log10_rate_constant_per_s": {"rev-vdW-DF2": [-4.6, -1.4, 0.8], "r²SCAN+rVV10": [-5.4, -2.1, 0.3], "optB88-vdW": [-4.6, -1.4, 0.9], "RPBE": [-6.8, -3.2, -0.7], "range": [2.2, 1.8, 1.6], "range_without_RPBE": [0.8, 0.7, 0.6]}}, "from_the_gas": {"about": "Of an ideal gas that is trapped at every collision, and then either leaves or takes this step, on 15 sites a nm². It assumes a free way to where the path begins, which may be a ready hole in the layer, so the real chance may be orders of magnitude lower.", "collisions_per_site_and_s_at_10_Pa": [5100.0, 4700.0, 4300.0], "log10_chance_per_collision_if_the_way_in_is_free": {"rev-vdW-DF2": [0.0, 0.0, 0.0], "r²SCAN+rVV10": [0.0, 0.0, 0.0], "optB88-vdW": [0.0, 0.0, 0.0], "RPBE": [0.0, 0.0, -0.4], "range": [0.0, 0.0, 0.4], "range_without_RPBE": [0.0, 0.0, 0.0]}}}, "in_rev-vdW-DF2": {"apart": {"MoHCp(CO)3*": "Mo to 3 Mo; C to 3 Mo (×2); O to 2 Mo (×2); C to 2 Mo; O to 1 Mo; H to 1 Mo", "H*": "H to 3 Mo"}, "along_the_path": {"before": {"eV_against_the_top_on_the_structures_mesh": -0.26, "parting_C4–H5_Å": 1.17, "bonded": "Mo to 3 Mo; C to 2 Mo; H to 1 Mo; C to 3 Mo (×2); O to 2 Mo; O to 1 Mo; H to 3 Mo"}, "top": {"eV_against_the_top_on_the_structures_mesh": 0.0, "parting_C4–H5_Å": 1.58, "bonded": "Mo to 3 Mo; C to 2 Mo; H to 1 Mo; C to 3 Mo (×2); O to 2 Mo; O to 1 Mo; H to 3 Mo"}, "after": {"eV_against_the_top_on_the_structures_mesh": -1.01, "parting_C4–H5_Å": 2.87, "bonded": "Mo to 3 Mo; C to 2 Mo; H to 3 Mo (×2); C to 3 Mo (×2); O to 2 Mo; O to 1 Mo"}}, "at_the_top": {"bonds_to_the_slab_Å": {"Mo1–Mo(s)": [2.83, 2.96, 3.03], "C4–Mo(s)": [2.37, 2.39], "H5–Mo(s)": [1.79], "C12–Mo(s)": [2.08, 2.26, 2.46], "O13–Mo(s)": [2.16, 2.31], "C14–Mo(s)": [2.17, 2.44, 2.53], "O15–Mo(s)": [2.13], "H18–Mo(s)": [1.83, 1.93, 2.05]}, "own_bonds_Å": {"Mo1–C2": 2.43, "Mo1–C4": 2.56, "C2–C4": 1.47, "Mo1–C6": 2.42, "C4–C6": 1.48, "Mo1–C8": 2.36, "C6–C8": 1.42, "Mo1–C10": 2.35, "C2–C10": 1.41, "C8–C10": 1.44, "Mo1–C12": 2.08, "C12–O13": 1.36, "Mo1–C14": 2.12, "C14–O15": 1.29, "Mo1–C16": 1.97, "C16–O17": 1.16, "Mo1–H18": 2.04}, "bader_charge_e": -2.8, "bader_charges_e": {"Mo1": 1.23, "C2": -0.1, "C4": -0.36, "C6": -0.15, "C8": -0.15, "C10": -0.12, "C12": -0.21, "O13": -1.1, "C14": 0.01, "O15": -1.13, "C16": 0.81, "O17": -1.12}, "work_function_eV": {"the_layer_alone": 3.71, "with_it": 3.8}, "wavenumbers_cm-1": "829i 61 72 83 103 143 158 165 179 186 232 263 281 297 305 336 360 368 384 395 436 456 464 473 519 561 576 590 610 758 800 811 817 851 894 953 1022 1038 1069 1079 1116 1218 1233 1243 1326 1366 1386 1460 1614 1922 3010 3096 3131 3144", "to_the_nearest_spectators_Å": ["O13–H(l) 2.32", "O15–H(l) 2.45", "O15–C(l) 2.99"], "structure_Å": "Mo1 0.00 0.00 2.31; C2 -0.79 -2.23 2.87; H3 -1.82 -2.54 2.67; C4 0.34 -2.52 1.98; H5 0.22 -4.09 1.80; C6 1.46 -1.89 2.71; H7 2.50 -1.92 2.37; C8 1.05 -1.34 3.95; H9 1.68 -0.91 4.72; C10 -0.37 -1.56 4.04; H11 -1.01 -1.28 4.88; C12 -1.83 -0.11 1.32; O13 -3.13 -0.25 1.66; C14 0.51 1.94 1.64; O15 0.51 3.18 2.02; C16 -0.82 1.27 3.58; O17 -1.31 2.04 4.30; H18 1.25 -0.52 0.78; Mo(s) -0.34 -1.50 -0.06; Mo(s) -1.15 1.22 -0.13; Mo(s) 1.57 1.08 -0.04; Mo(s) 0.68 -3.91 0.07; Mo(s) -2.94 -1.44 -0.13; Mo(s) -3.94 1.10 -0.04; Mo(s) 0.60 3.70 -0.05; Mo(s) 2.60 -1.51 -0.18; H(l) -5.19 -0.68 2.63; H(l) -1.43 4.61 2.49; C(l) 3.45 3.67 2.20"}}, "notes": ["The two faces' tops are bound in unlike ways, so their difference includes a change of path."], "doubts": ["Some of these results are doubtful; see the notes after them."], "notes_on_the_results": {"doubts": ["In rev-vdW-DF2 1 of 5 starts of MoHCp(CO)3* didn't stay as they were. The lowest of those became MoCp(CO)3* + H*, 1.11 eV below the given state, which may be short-lived.", "On PET-MAD 13 of 56 starts of MoHCp(CO)3* broke up, so it may split where it reaches the slab, as most of those starts put it in a ready hole in the layer. Its state is only the lowest that stayed whole."]}, "run_times": ["a search for a fragment's layers with the learned potential PET-MAD (190 atoms): 2,971 s on 16 vCPUs (AMD EPYC).", "anneals by molecular dynamics, and relaxations with a learned potential, and not DFT (130 atoms): 124 s on one shared H100.", "relaxations with a learned potential, and not DFT (130 atoms): 2 s on one shared H100.", "rev-vdW-DF2 relaxation of a slab in our DFT code, 4 runs (130 atoms): 155 to 189 s each on 16 vCPUs (AMD EPYC).", "rev-vdW-DF2 single point on a slab in our DFT code, with a search for lower electronic states, 2 runs (130 atoms): 88 to 773 s each on 16 vCPUs (AMD EPYC).", "a search for a fragment's poses with the learned potential PET-MAD (118 atoms): 1,747 s on 16 vCPUs (AMD EPYC).", "a search for a step's saddles with the learned potential PET-MAD, 2 runs (118 to 148 atoms): 2,666 to 2,793 s each on 16 vCPUs (AMD EPYC, Intel Xeon).", "a search for a fragment's poses among spectators with the learned potential PET-MAD (148 atoms): 2,162 s on 16 vCPUs (Intel Xeon).", "rev-vdW-DF2 search for a saddle and its ends in our DFT code, with the learned potential PET-MAD choosing the steps (148 atoms): 5,878 s on 16 vCPUs (Intel Xeon).", "r²SCAN+rVV10 single point on a slab in our DFT code, with a search for lower electronic states, 2 runs (130 to 148 atoms): 260 to 299 s each on 16 vCPUs (AMD EPYC).", "optB88-vdW single point on a slab in our DFT code, with a search for lower electronic states, 2 runs (130 to 148 atoms): 120 to 136 s each on 16 vCPUs (AMD EPYC).", "RPBE single point on a slab in our DFT code, with a search for lower electronic states, 2 runs (130 to 148 atoms): 71 to 135 s each on 16 vCPUs (AMD EPYC).", "a run of our DFT code that needed more memory (148 atoms): 502 s on 16 vCPUs (Intel Xeon).", "rev-vdW-DF2 single point on a slab in our DFT code, with a search for lower electronic states (148 atoms): 255 s on 32 vCPUs (AMD EPYC).", "rev-vdW-DF2 force constants of an adsorbate by finite differences in our DFT code, 3 runs (148 atoms): 1,517 to 3,226 s each on 16 vCPUs (AMD EPYC, Intel Xeon)."]}